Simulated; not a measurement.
{"material": "amorphous In₅₀Al₂₇Sn₂₃ oxide", "nominal_atomic_percent": {"Al": 10.33, "In": 19.12, "O": 61.76, "Sn": 8.8}, "how_its_cells_were_made": "The learned potential PET-MAD-S 1.6 cooled 6 melts of about 102 atoms (starting temperature 3600 to 4100 K) at 79 to 91 K/ps, with its pressure corrected to DFT's, to 45% of their starting temperature, and then to 300 K in a few ps. VASP, in r²SCAN+rVV10 without spin, then relaxed each glass's atoms and volume at 0 K. Springs kept the hot anions from pairing. So fast a quench leaves more disorder than a real glass has, and the composition may really crystallise or unmix.", "cell": "Number 1 of 6. One cell's values scatter about the glass's.", "atoms_in_the_cell": {"Al": 11, "In": 19, "O": 63, "Sn": 9}, "structure": {"method": "A learned potential's quench, last relaxed in r²SCAN+rVV10 by our DFT code.", "cubic_cell_side_angstrom": 10.821, "positions_angstrom": {"Al": [[7.18, 9.2, 5.11], [0.5, 10.14, 4.1], [4.86, 7.69, 6.94], [3.24, 1.05, 4.46], [6.08, 7.41, 2.44], [3.16, 2.74, 9.02], [9.36, 6.75, 7.68], [2.2, 0.12, 10.33], [3.71, 4.25, 3.73], [8.88, 3.57, 7.04], [6.66, 5.64, 8.56]], "In": [[8.05, 10.15, 2.31], [3.07, 4.74, 6.62], [3.5, 10.59, 7.41], [5.38, 4.33, 0.36], [3.1, 10.05, 2.05], [10.28, 9.34, 6.81], [8.09, 8.13, 10.38], [5.65, 2.64, 6.68], [0.62, 1.65, 6.73], [0.28, 4.05, 4.17], [2.89, 6.55, 1.55], [6.24, 5.87, 5.0], [2.36, 3.13, 1.25], [10.74, 1.31, 1.91], [4.65, 8.14, 10.31], [8.5, 2.98, 9.96], [9.47, 7.12, 4.36], [1.99, 7.15, 4.68], [5.59, 0.67, 10.41]], "O": [[5.35, 0.63, 8.09], [8.15, 5.32, 4.46], [1.87, 9.3, 7.35], [6.82, 2.84, 3.73], [8.74, 9.36, 8.67], [7.67, 2.4, 6.34], [8.04, 6.68, 8.89], [8.95, 1.32, 3.0], [6.28, 5.63, 2.43], [2.67, 1.02, 8.93], [9.62, 4.34, 2.36], [1.73, 3.19, 7.56], [3.4, 6.93, 6.25], [5.58, 5.98, 9.94], [4.48, 2.54, 10.41], [6.99, 0.01, 4.17], [9.89, 2.75, 8.29], [10.43, 0.26, 5.29], [6.18, 7.81, 4.2], [6.31, 9.36, 9.77], [1.97, 1.03, 0.98], [10.81, 7.66, 8.03], [1.9, 0.18, 3.61], [3.89, 4.48, 1.77], [3.82, 2.4, 3.22], [0.31, 5.95, 4.82], [10.12, 7.19, 2.35], [4.29, 3.58, 7.9], [8.13, 10.43, 6.33], [6.35, 0.59, 1.53], [10.57, 10.11, 2.51], [9.83, 5.09, 7.35], [0.77, 9.9, 10.37], [1.36, 5.19, 1.45], [1.85, 8.37, 2.12], [10.19, 7.31, 10.65], [4.88, 1.35, 5.31], [10.66, 0.22, 7.98], [7.29, 8.22, 1.49], [7.38, 4.04, 8.26], [4.34, 10.58, 3.52], [8.58, 8.97, 4.01], [0.56, 8.62, 4.94], [9.97, 4.58, 10.24], [7.7, 0.96, 9.41], [3.77, 10.18, 0.0], [9.97, 2.89, 5.57], [5.91, 6.28, 7.08], [9.97, 1.68, 0.03], [1.86, 5.69, 8.14], [2.31, 3.97, 4.84], [2.62, 7.41, 10.35], [5.98, 9.04, 6.54], [2.46, 0.94, 6.04], [4.88, 4.35, 5.16], [4.6, 7.81, 1.56], [4.08, 8.41, 8.32], [9.12, 9.78, 0.49], [3.37, 6.12, 3.58], [8.79, 7.69, 6.3], [1.96, 3.55, 10.06], [0.99, 2.77, 2.77], [7.3, 3.66, 0.74]], "Sn": [[7.01, 10.24, 7.99], [9.69, 0.08, 9.69], [0.48, 4.27, 8.74], [10.35, 5.67, 1.04], [5.65, 1.29, 3.33], [7.7, 4.24, 2.71], [0.08, 8.7, 1.12], [1.96, 7.66, 8.46], [8.59, 1.21, 4.97]]}}, "density": {"method": "The volume that VASP's r²SCAN+rVV10 gave after the learned potential's quench.", "known_error": "It was 4% from the measured density (root mean square) in 45 oxide glasses and dense films.", "g_per_cm3": 5.97}, "thermal_conductivity": {"method": "Calculated by the harmonic theory of Allen and Feldman, in r²SCAN+rVV10 without spin, by our plane-wave PAW DFT code. That relaxed the cell's atoms again at its volume, to 0.003 eV/Å, and found its force constants by perturbation theory, at 500 eV and Γ. They were interpolated to 4×4×4 wavevectors, with the long-ranged forces of the Born charges. A mode's diffusivity sums its couplings to the others by the heat flux, and we gave that sum's delta function a Gaussian's standard deviation of 1.1 meV, which is four spacings of the lower half of the modes. The modes have Bose–Einstein statistics, and the structure is frozen at every temperature. Anharmonicity, the long free paths of sound waves, any electrons' heat and a film's interfaces are left out.", "known_error": "It usually reads low, and it failed its check on films. For about 55 bulk oxide glasses at room temperature, it gave a median 0.8 of the measured value, and 0.65 to 1.1 for eight in ten. About a quarter of those were measured as diffusivities, which we multiplied by our own heat capacities. For 19 oxide and nitride films the median was 0.8 too, but that range was 0.5 to 1.6, and it predicted the changes between one laboratory's films no better than assuming none. In–Zn and In–Ga–Zn oxides read 0.45 to 0.75, and no oxide of Hf or Zr could be checked. Other temperatures are nearly unchecked, and the cold values can be much lower still, as Si₃N₄'s was at 100 K.", "at_300_k_w_per_m_k": 0.774, "along_x_y_and_z_at_300_k_w_per_m_k": [0.771, 0.778, 0.772], "by_temperature_w_per_m_k": {"100 K": 0.417, "150 K": 0.557, "200 K": 0.655, "250 K": 0.725, "300 K": 0.774, "400 K": 0.835, "500 K": 0.868, "600 K": 0.888}}, "dielectric_response": {"method": "Perturbation theory in r²SCAN+rVV10 by our DFT code, on a shifted 2×2×2 mesh, with the ions' part from the harmonic modes at Γ. One soft mode can dominate that part in a cell.", "known_error": "These weren't themselves checked against measurements. In 356 oxide cells both constants were a median 2% above those of a method in VASP, whose static constant erred by about 25% against measured oxides. That one was 1.6 to 1.8 times too high for five of nine films with much La or Zr, and only 0.4 to 0.6 of the four highest measured constants, those of Nb₂O₅, SrTa₂O₆, LaLuO₃ and a bismuth borate.", "electronic_dielectric_constant": 4.0, "static_dielectric_constant": 17.7, "mean_born_charges_e": {"Al": 2.85, "In": 3.29, "O": -2.05, "Sn": 3.94}}, "run_times": ["r²SCAN+rVV10 relaxation, perturbation theory with a field and Allen–Feldman sums in our DFT code (102 atoms): 548 s on 16 vCPUs (AMD EPYC)."]}